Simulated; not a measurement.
{"formula": "LiNiO2", "space_group": "C2/m", "property": "altermagnetism and spin splitting", "method": {"name": "r²SCAN+U (U = 2.4 eV on Ni)", "program": "dft", "known_error": "Its classing of a given order agreed with a second analysis for all 137 antiferromagnets in our tests, so it is as sure as the calculated order and structure."}, "notes": ["The remaining notes are on the crystal's structure and ground state.", "In our tests on oxides, the gap in r²SCAN with a U missed measured ones by 0.5 eV on average, and was about as often too wide as too narrow.", "r²SCAN+U can choose the wrong magnetic order, or give one to a crystal that really has none.", "With a U, an order of the d orbitals can distort a crystal far more than it really does."], "structure": {"cell": {"a": 5.126, "b": 2.774, "c": 5.091, "beta": 112.36}, "sites": [["Li", "2a", 0, 0, 0], ["Ni", "2d", 0, 0.5, 0.5], ["O", "4i", 0.2259, 0, 0.7264]], "relaxed_in": "r²SCAN+U (U = 2.4 eV on Ni)", "starting_structure": "a calculated one from the Materials Project"}, "values": {"is_altermagnet": false, "largest_spin_moment_within_a_sphere_μB": 0.97}, "ground_state": {"method": "r²SCAN+U", "program": "dft", "energy_above_hull_meV_per_atom": 6, "magnetic_order": "antiferromagnetic"}, "notes_on_the_results": {"notes": ["In the calculated order, spins are parallel out to 2.77 Å, and opposed in all of the Ni–Ni pairs at 2.91 Å. The real crystal's pattern can be another.", "It isn't an altermagnet, since a translation takes one spin's atoms to the other's, which makes the two spins' bands the same at every k-point. None of the orders that were searched is one.", "The remaining notes are on the crystal's structure and ground state.", "The crystal's relaxation began in space group R-3m with 4 atoms in the primitive cell, and didn't keep that symmetry."]}}